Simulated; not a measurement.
{"material": "Pm-3m SrTiO₃(100) on P4/mmm TiAl(110)", "what": "A dielectric film's permittivity, and the inverse capacitance of its ideal interface, calculated in r²SCAN+rVV10", "check_against_measurements": "The interface capacitance from this method failed its check against measurements, so it is only an ideal, abrupt interface's and shouldn't be taken for a real device's. On six measured capacitors it did worse than guessing, being about 60 m²/F too low for two of amorphous Al₂O₃, for which sapphire stood in, and from 7 too low to 9 too high for the others. The permittivities were far better than guessing, but also missed the bars that were set beforehand: the static one through a few crystals with soft modes, and the electronic one narrowly.", "cell": {"method": "Both lattices are from r²SCAN+rVV10 in VASP, and the electrode is strained to fit the film. This is the pair's smallest fit, whose faces needn't be those that would grow. The learned potential PET-MAD, with D3's dispersion, relaxed 32 placings and chose the endings and how the two lie. r²SCAN+rVV10 in our DFT code then relaxed the stack to 0.01 eV/Å, within any symmetry that it nearly had, and with the electrode's last 3 Å held where that potential left it. The DFT runs have no spin. It wasn't searched for unstable modes, and nothing tests whether the two would react.", "film": {"bulk_lattice_lengths_A": [3.902, 3.902, 3.902], "atoms": 30, "thickness_between_outer_atoms_A": 21.7, "plane_at_the_interface_before_relaxing": "1 Ti and 2 O"}, "electrode": {"bulk_lattice_lengths_A": [2.806, 2.806, 4.061], "atoms": 10, "thickness_between_outer_atoms_A": 8.2, "plane_at_the_interface_before_relaxing": "1 Ti and 1 Al", "strain_in_the_plane": "−1.7% and −3.9%"}, "shortest_distance_across": "1.99 Å, from the electrode's Ti to the film's O"}, "with_frozen_ions": {"method": "r²SCAN+rVV10, with electrons and then holes drawn in by a charged sheet over the film. The ions are frozen.", "program": "our DFT code", "no_value": "The gate changed the filling of the film's own levels by more than our limit, which is 2% of the added carriers, with both electrons and holes. That says nothing of a real stack's leakage, since this functional's gaps are too narrow and the levels may belong to the film's cut faces."}, "bulk_crystal": {"method": "The dielectric response of the film's bulk crystal in r²SCAN+rVV10, along the film's normal, at 0 K and in a fixed cell", "program": "our DFT code", "known_error": "Against measurements, the electronic value was 5% too high on average (41 crystals). The static one was a median of 5% off (43), but up to 60% too high where a mode is soft, and over three times too high in rutile.", "why_null": "The crystal has an unstable mode at 0 K, and so no static permittivity.", "pressure_at_this_lattice_GPa": -0.8, "static_permittivity": null, "electronic_permittivity": 5.65}, "structure": {"about": "As relaxed above. The first 30 atoms are the film's.", "cell_in_the_plane_A": [[3.902, 0.0], [0.0, 3.902]], "symbols": "Sr O Ti O O Sr O Ti O O Sr O Ti O O Sr O Ti O O Sr O Ti O O Sr O Ti O O Ti Al Ti Al Ti Al Ti Al Ti Al", "positions_A": "0.00 0.00 37.56; 1.95 1.95 37.78; 1.95 1.95 35.88; 3.90 1.95 35.82; 1.95 3.90 35.82; 0.00 0.00 33.83; 1.95 1.95 33.86; 1.95 1.95 31.94; 0.00 1.95 31.90; 1.95 0.00 31.90; 0.00 0.00 29.98; 1.95 1.95 29.95; 1.95 1.95 28.05; 0.00 1.95 27.99; 1.95 0.00 27.99; 0.00 0.00 26.09; 1.95 1.95 26.04; 1.95 1.95 24.15; 0.00 1.95 24.08; 1.95 0.00 24.08; 0.00 0.00 22.21; 1.95 1.95 22.12; 1.95 1.95 20.25; 0.00 1.95 20.13; 1.95 0.00 20.16; 0.00 0.00 18.30; 1.95 1.95 18.20; 1.95 1.95 16.33; 0.00 1.95 16.07; 1.95 0.00 16.21; 0.00 1.95 6.00; 1.95 3.90 6.00; 0.00 3.90 8.04; 1.95 1.95 8.00; 0.00 1.95 10.07; 1.95 3.90 10.08; 0.00 0.00 12.11; 1.95 1.95 12.09; 0.00 1.95 14.08; 1.95 0.00 14.19"}, "run_times": ["structure search with the learned potential PET-MAD and D3 (40 atoms): 181 s on 16 vCPUs (AMD EPYC).", "r²SCAN+rVV10 relaxation of the stack in our DFT code (40 atoms): 51 s on 16 vCPUs (AMD EPYC).", "r²SCAN+rVV10 gating of the stack with frozen ions in our DFT code, 2 runs (40 atoms): 85 to 96 s each on 16 vCPUs (AMD EPYC).", "r²SCAN+rVV10 dielectric response of the bulk crystal in our DFT code (5 atoms): 20 s on 16 vCPUs (AMD EPYC)."]}